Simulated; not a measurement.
{"formula": "C5H4MnN2O5", "space_group": "P2_1", "property": "electronic permittivity and Born charges", "method": {"name": "HSE06 perturbation theory, with the ions held, on the structure from r²SCAN+rVV10, in its magnetic order", "program": "dft", "known_error": "In our tests of HSE06 on 15 magnetic insulators, beside four in which it gave no value or didn't finish, the electronic permittivity was typically 6% from the measured one, and no crystal's mean error was much over 10%, except in two compounds of Eu, whose values were 20 and 51% too high, but no tested crystal was molecular or hydrogen-bonded or was made of layers or chains."}, "notes": ["The indices and the reflectance, at normal incidence, hold well below the gap and above the vibrations, and the polarisability is by Clausius and Mossotti's relation. A single permittivity is a mean over directions, and the single index and the reflectance follow from the mean electronic permittivity. The principal indices are listed lowest first, and the birefringence is their spread.", "Tensors have x along a and y in the plane of a and b, and a Born tensor is that of the atom at its site's listed position, with a row for each direction of the field. An element's sites are numbered in the structure's order.", "The structure's stability wasn't tested in HSE06.", "The remaining notes are on the crystal's structure and ground state.", "Without a U, the gap in r²SCAN+rVV10 of a compound with moments on an open d shell can be several times too narrow.", "r²SCAN+rVV10 can choose the wrong magnetic order, or give one to a crystal that really has none."], "values": {"electronic_permittivity": 2.8, "refractive_index": 1.67, "principal_refractive_indices": [1.511, 1.702, 1.793], "birefringence": 0.282, "reflectance_below_the_gap": 0.063, "electronic_polarisability_Å3_per_formula_unit": 15.4, "electronic_permittivity_tensor": [[3.11, 0, -0.15], [0, 2.28, 0], [-0.15, 0, 3.0]], "born_charges_e": [{"site": "Mn", "mean": 2.47, "tensor": [[2.27, -0.12, -0.26], [-0.08, 2.43, 0.07], [0.01, -0.28, 2.72]]}, {"site": "C1", "mean": 1.97, "tensor": [[2.77, -0.1, 0.18], [0.11, 0.9, -1.2], [-0.31, -0.95, 2.23]]}, {"site": "C2", "mean": 2.16, "tensor": [[2.85, 0.74, -0.53], [1.03, 0.87, 0.56], [-0.67, 0.32, 2.76]]}, {"site": "C3", "mean": -0.1, "tensor": [[-0.89, 0.01, -0.15], [0.11, 0.04, 0.12], [0.2, 0.01, 0.55]]}, {"site": "C4", "mean": -0.09, "tensor": [[0.62, 0.01, 0.34], [-0.08, 0.01, -0.28], [0.04, -0.29, -0.88]]}, {"site": "C5", "mean": 0.18, "tensor": [[0.38, -0.06, -0.16], [-0.06, 0.1, 0.02], [-0.01, -0.05, 0.07]]}, {"site": "O1", "mean": -1.43, "tensor": [[-1.85, 0.71, -0.34], [0.79, -1.12, 0.37], [-0.14, 0.12, -1.32]]}, {"site": "O2", "mean": -1.42, "tensor": [[-1.46, -0.17, 0.4], [-0.28, -0.97, 0.82], [0.44, 0.63, -1.83]]}, {"site": "O3", "mean": -1.64, "tensor": [[-1.85, 0.04, -0.52], [0.19, -1.28, 0.54], [-0.47, 0.35, -1.77]]}, {"site": "O4", "mean": -1.75, "tensor": [[-2.33, -0.14, 1.05], [-0.31, -1.11, 0.22], [1.02, 0.35, -1.82]]}, {"site": "O5", "mean": -1.23, "tensor": [[-1.25, 0.24, -0.2], [0.22, -1.07, -0.11], [-0.05, -0.28, -1.36]]}, {"site": "N1", "mean": -0.72, "tensor": [[-0.65, 0.22, 0.39], [0.05, -0.48, -0.21], [-0.17, -0.13, -1.02]]}, {"site": "N2", "mean": -0.59, "tensor": [[-1.4, 0.04, 0.14], [0.17, -0.21, -0.03], [0.4, 0.12, -0.15]]}, {"site": "H1", "mean": 0.69, "tensor": [[0.87, -0.6, -0.28], [-0.39, 0.72, 0.1], [-0.32, 0.15, 0.48]]}, {"site": "H2", "mean": 0.21, "tensor": [[0.21, -0.01, 0.01], [0.01, 0.2, 0.03], [0.02, 0.07, 0.21]]}, {"site": "H3", "mean": 0.61, "tensor": [[0.37, 0.24, 0.2], [0.09, 0.64, 0.29], [0.11, 0.52, 0.82]]}, {"site": "H4", "mean": 0.67, "tensor": [[1.34, 0.11, -0.25], [0.05, 0.36, 0.01], [-0.11, 0.05, 0.3]]}]}, "structure": {"cell": {"a": 7.035, "b": 7.152, "c": 7.728, "beta": 117.66}, "sites": [["Mn", "2a", 0.2183, -0.002, 0.3438], ["C", "2a", 0.0667, 0.3241, 0.044], ["C", "2a", 0.1184, 0.7422, 0.6193], ["C", "2a", 0.147, 0.8213, 0.9644], ["C", "2a", 0.2211, 0.7885, 0.8292], ["C", "2a", 0.4916, 0.8503, 0.1183], ["O", "2a", 0.0657, 0.1718, 0.4623], ["O", "2a", 0.0778, 0.3928, 0.8994], ["O", "2a", 0.2295, 0.2571, 0.1918], ["O", "2a", 0.231, 0.7757, 0.5328], ["O", "2a", 0.4559, 0.5325, 0.4479], ["N", "2a", 0.3177, 0.8616, 0.1418], ["N", "2a", 0.4394, 0.8099, 0.9316], ["H", "2a", 0.3552, 0.6127, 0.4688], ["H", "2a", 0.3447, 0.3654, 0.7693], ["H", "2a", 0.3747, 0.4299, 0.3621], ["H", "2a", 0.4531, 0.2929, 0.1228]], "relaxed_in": "r²SCAN+rVV10", "starting_structure": "a measured one from the Crystallography Open Database"}, "ground_state": {"method": "r²SCAN+rVV10", "program": "dft", "energy_above_hull_meV_per_atom": 126, "magnetic_order": "antiferromagnetic"}, "notes_on_the_results": {"notes": ["Light that passes straight through the layers has indices of 1.511 and 1.771, which differ by 0.261."]}, "run_times": {"this_property": ["HSE06 single point (34 atoms, 16 k-points, spin-polarised): 46 s on 16 vCPUs (AMD EPYC).", "HSE06 DFPT permittivity and Born charges with their ground state (34 atoms, 16 k-points, further k-points of its own for the field's response, spin-polarised): 9.6 min on 32 vCPUs (Intel Xeon).", "Together these used 5.3 vCPU-hours."]}}